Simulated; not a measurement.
{"formula": "EuCN2", "space_group": "Pnma", "property": "effective masses", "method": {"name": "r²SCAN without spin–orbit coupling or phonons, as the bare bands' conductivity masses, averaged over each edge's carriers at 300 K", "program": "The DFT code and BoltzTraP2 26.3.1", "known_error": "We have no test on magnets or on bands as narrow as its holes', whose masses depend strongly on the functional, and whose real carriers often hop as small polarons."}, "notes": ["A carrier's mass is the harmonic mean over directions.", "The distance to the next band is the least at one k-point, among the states within 0.1 eV of the edge.", "A density-of-states mass is that of one band with both spins which would hold as many carriers.", "Spin–orbit coupling on its heavy atoms can change the masses markedly.", "The moments are held in their order, which a real crystal may have lost at 300 K. Another order, even of nearly the same energy, can halve or double a heavy mass.", "r²SCAN puts europium's filled 4f states too high, so the holes here may be theirs where a real crystal's aren't.", "Coordinates of k are in the reciprocal axes of the conventional cell.", "The remaining notes are on the crystal's structure and ground state.", "r²SCAN can make the volume of a compound of divalent Eu 5% too small.", "r²SCAN puts europium's filled 4f states too high, so the real gap may be much wider than r²SCAN's.", "r²SCAN can choose the wrong magnetic order, or give one to a crystal that really has none."], "caution": "Some of these results are doubtful; see the notes after them.", "values": {"electron_mass_mₑ": 0.73, "electron_masses_by_direction_mₑ": {"along b": 0.53, "along c": 0.67, "along a": 1.3}, "electron_density_of_states_mass_mₑ": 0.48, "effective_density_of_conduction_states_at_300_K_per_cm3": 8.4e+18, "conduction_bottom_at": "Γ", "distance_to_the_next_conduction_band_of_its_spin_eV": 0.17, "distance_to_the_conduction_bottom_of_the_other_spin_eV": 0.26, "hole_mass_mₑ": 7.8, "hole_masses_by_direction_mₑ": {"along c": 4.5, "along b": 7.6, "along a": 32}, "hole_density_of_states_mass_mₑ": 8.2, "effective_density_of_valence_states_at_300_K_per_cm3": 5.9e+20, "valence_top_at": "zone-boundary point k = (0, 0, 0.5)", "distance_to_the_next_valence_band_of_its_spin_eV": 0.0, "distance_to_the_valence_top_of_the_other_spin_eV": "over 3"}, "structure": {"cell": {"a": 12.236, "b": 3.892, "c": 5.397}, "sites": [["Eu", "4c", 0.1319, 0.25, 0.1108], ["C", "4c", 0.3783, 0.25, 0.1125], ["N", "4c", 0.3291, 0.25, 0.9128], ["N", "4c", 0.4245, 0.25, 0.3151]], "relaxed_in": "r²SCAN", "starting_structure": "a calculated one from the Materials Project"}, "ground_state": {"method": "r²SCAN", "program": "dft", "energy_above_hull_meV_per_atom": 0, "magnetic_order": "ferromagnetic"}, "notes_on_the_results": {"notes": ["Holes, whose edge lies at the zone-boundary point k = (0, 0, 0.5): 4.53 mₑ along c, 7.56 along b and 31.6 along a, with a harmonic mean of 7.80. Their density-of-states mass, that of one band with both spins which would hold as many carriers as all their valleys do, is 8.17 mₑ. Two bands of one spin meet at the edge, to within 5 meV. The other spin's edge lies about 3.44 eV lower.", "The gap of these bands, 0.52 eV, is well under HSE06's, 2.33, so their edges may be other states than the real ones, or have other shapes."]}, "run_times": {"this_property": ["r²SCAN single point with band energies, 6 runs (16 atoms, 140 k-points, spin-polarised): from 18 s (bands at 26 k-points) to 67 s (bands at 320 k-points) on 16 vCPUs, summing to 3.6 min.", "BoltzTraP2, band interpolation and Boltzmann transport (16 atoms, 32 bands, 363 irreducible k-points): 32 s on 4 vCPUs (Intel Xeon).", "Together these used 60 vCPU-minutes."]}}